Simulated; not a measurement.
{"film": "amorphous In–Zn oxide (In:Zn = 2:1)", "defect": "one added H", "method": "Plane-wave PAW DFT in VASP 6.6.1, with the potentials In_d, Ga_d_GW, Zn, O and H, at 450 eV, in a periodic amorphous cell of about 72 metal atoms, made self-consistent at the one k-point (¼, ¼, ¼). Each run begins with a rough one in PBEsol, which in a charged cell gives a BRMIX warning, as it starts from neutral atoms. Every run is a single point at a structure that r²SCAN relaxed in our DFT code, in a cell that a learned potential had quenched. A defect's structure is a minimum from a search about one site. It needn't be the lowest there, nor its charge the stable one. The cell has one defect for about 100 O, and a uniform background cancels any charge. Its O are matched to the perfect film's by the least movement, which also names any vacant site, and a distance from the defect is from the nearest of that site and its H. r²SCAN and LAK are meta-GGAs, and HSE06 is a screened hybrid. A shift is a core electron's binding energy, as XPS sees it, less its element's mean in the perfect cell. An initial-state shift has no hole, and is that of the depth of r²SCAN's 1s level, for the metals too. A shift with the hole comes from the cost in total energy of taking an electron from one atom's O 1s, In 3d, Ga 2p or Zn 2p shell and out of the cell, while the valence electrons relax, without spin, and the atoms and the other core electrons are held. That cost less the 1s level's depth is set against its mean over eight O, or two atoms of that metal, drawn at random from the perfect cell, and the difference is added to the initial-state shift. A defect's cell is aligned with the perfect one on the levels of the half of the atoms that lie furthest from the defect. The atoms described are any hydroxyl's O, the nearest metal to any H on metal and, where electrons are trapped, the nearby metal or pair of metals whose spheres gain most s electrons in r²SCAN. Beside an H, those must also match the metals that hold the electrons in our DFT code. If that leaves no O or no metal, the most changed one is added, which is that within 4 Å whose 1s level the defect moves most, up or down. In, Ga and Zn count as bonded to O within 2.65, 2.35 and 2.5 Å, and to H within 2.45, 2.2 and 2.25, and H to O within 1.3.", "film's_making": "The film is modelled by 8 cubic, periodic and stoichiometric cells of 168 atoms, with no surface and no hydrogen of their own. A learned potential cooled each from a melt, at 30 K/ps from 1,900 to 700 K, at no pressure. Most compositions were cooled more slowly, but those like this one then tend to crystallise. r²SCAN relaxed the cells to zero pressure, though a cube keeps a shear stress of about 1 GPa, and aged them: it put a vacancy (neutral, and +2) or a proton at each O, or a hydride beside each metal atom, relaxed, undid that and relaxed again, and kept any form that was over 0.04 eV lower with no O–O or metal–metal bond. A wider search can still find lower ones. A sputtered or ALD film isn't made so, and its structure may differ.", "known_errors": "An initial-state shift can have the wrong sign beside a defect: in our first 450 or so defects, r²SCAN's hole added 0.4 to 1.0 eV at a hydroxyl, and took 0.3 to 1.0 eV from a metal with trapped electrons, 0.2 ± 0.1 from a hydride's metal and 0.1 ± 0.2 from an O beside a vacancy. Beside a charged defect that was alone, with no free carriers, the shifts would be roughly 0.2 eV higher for each positive charge and lower for each negative one, which can be 100% of them, and that isn't added. The few drawn atoms leave the zero of the shifts with a hole unsure by about 0.04 eV, or 8% of a shift of 0.5 eV. In five defects' cells, a cutoff of 600 eV or four k-points moved r²SCAN's shifts by at most 0.01 eV, or 2% of their mean size. Between gases, such shifts were within about 5% of those of PySCF with all electrons, though each metal had only two or three gases. No larger cell was tried, and no second code has repeated a film.", "lab_check": "Against hydroxyls' measured O 1s shifts in eight crystalline hydroxides and oxyhydroxides, r²SCAN's were 14% (0.16 eV) off on average, mostly too small, which passes our bar of 25%. LAK's and HSE06's were 12% off. In amorphous InGaZnO₄, ZnGa₂O₄ and ZnAl₂O₄, seven separations of O 1s from a metal's line, less the same in that metal's own oxide, were 92% (0.23 eV) off in r²SCAN, which misses that bar, though the sources themselves scatter by 0.1 to 0.3 eV. The shifts of metal–metal bonds in GaSe and InSe had the right sign and were 33% too small, but are too few for a test. No shift at a vacancy or a hydride was checked.", "series": "XPS shifts: added H atoms in amorphous In–Zn oxide (In:Zn = 2:1)", "cell": {"name": "cell 3, site 147", "atoms_with_no_defect": "In48 Zn24 O96", "side_Å": 13.03, "film's_density_g/cm³": 6.48}, "charge": "−1", "hydrogen_is": "H on metal", "atoms_within_4_Å_of_the_defect_or_described_below,_by_their_numbers_in_this_cell,_xyz_in_Å": "H 168: 0.00 0.00 0.00; In 22: 0.63 -1.49 -0.60; Zn 55: -1.59 0.08 0.87; In 19: 0.25 1.89 -0.91; O 89: -0.84 1.86 0.94; O 147: 0.93 0.03 2.20; O 83: -1.86 -1.63 0.04; O 86: 1.01 0.29 -2.25; O 104: 2.18 1.50 0.10; O 125: -1.90 1.43 -1.65; O 142: 2.70 -1.20 -0.26; O 103: 0.52 -2.90 1.27; In 1: 2.96 -0.02 1.55; In 32: 0.44 2.04 2.73; O 149: 0.06 -3.07 -1.72; In 35: 3.19 0.59 -1.60; O 167: -2.84 0.27 2.34; Zn 68: -1.36 -3.35 0.87; In 11: 0.94 -1.82 3.11; In 23: -1.95 0.34 -3.41; Zn 54: -3.54 1.70 -0.62", "about_this_form": ["This form came from a search for H on metal, which usually isn't the lowest at this charge: in r²SCAN a hydroxyl beside a metal–metal bond is often lower."], "atoms": [{"line": "O 1s of atom 83", "is": "the most changed O within 4 Å", "neighbours_(and_how_many_O_each_metal_has)": "Zn at 1.92 Å (3 O), Zn at 1.98 Å (4 O), In at 2.11 Å (5 O), In at 2.57 Å (5 O)", "from_the_defect_Å": 2.47, "in_the_perfect_film": "Zn at 1.89 Å (4 O), Zn at 2.10 Å (4 O), In at 2.23 Å (5 O), In at 2.28 Å (5 O)", "moved_from_there_Å": 0.33, "initial-state_shift_in_r²SCAN_eV": -0.14, "of_which_the_change_from_the_perfect_film_eV": -0.66, "shift_with_the_hole_eV": {"r²SCAN": -0.2, "LAK": -0.21, "HSE06": -0.25}}, {"line": "In 3d of atom 22", "is": "the nearest metal to an H on metal", "neighbours": "O at 2.01, 2.12, 2.34, 2.46 and 2.57 Å; H at 1.73 Å; nearest metal Zn at 3.09 Å", "from_the_defect_Å": 1.73, "in_the_perfect_film": "O at 2.04, 2.10, 2.23, 2.23 and 2.33 Å; nearest metal Zn at 3.02 Å", "moved_from_there_Å": 0.05, "initial-state_shift_in_r²SCAN_eV": 0.12, "of_which_the_change_from_the_perfect_film_eV": -0.26, "shift_with_the_hole_eV": {"r²SCAN": -0.11, "LAK": -0.11, "HSE06": -0.1}}], "other_atoms_within_4_Å": {"columns": "the atom (and its neighbours), its distance from the defect in Å, its initial-state shift in r²SCAN, and the change in that from the perfect film, in eV", "rows": ["Zn 55 (3 O and 1 H, was 4 O) 1.82 0.59 -0.03", "In 19 (6 O and 1 H, was 6 O) 2.11 0.04 0.04", "O 89 (In3Zn) 2.25 -0.27 -0.24", "O 147 (In3, was In3Zn) 2.39 -0.29 -0.47", "O 86 (In4) 2.48 -0.30 -0.45", "O 104 (In4) 2.65 -0.23 -0.07", "O 125 (In2Zn) 2.90 0.18 0.11", "O 142 (In3Zn) 2.96 0.11 -0.20", "O 103 (In3Zn) 3.21 0.15 -0.04", "In 1 (6 O) 3.34 0.20 -0.15", "In 32 (6 O) 3.44 0.07 -0.21", "O 149 (In3) 3.52 -0.05 0.14", "In 35 (6 O) 3.62 -0.40 -0.15", "O 167 (In2Zn2) 3.69 0.23 -0.04", "Zn 68 (4 O) 3.72 0.32 -0.20", "In 11 (5 O) 3.72 0.17 -0.08", "In 23 (5 O) 3.95 0.24 0.11", "Zn 54 (3 O) 3.98 0.71 0.09"]}, "initial-state_shifts_in_r²SCAN_of_the_cell's_96_O": {"mean_change_from_the_perfect_film_of_the_10_within_4_Å_eV": -0.19, "greatest_eV": {"here": 0.75, "at_the_same_sites_in_the_perfect_film": 0.76}, "number_over_+0.8_eV": {"here": 0, "at_the_same_sites_in_the_perfect_film": 0}}, "rough_addition_to_the_shifts_beside_the_defect_if_it_were_alone,_with_no_background_or_free_carriers,_as_a_point_charge_in_the_film's_calculated_static_permittivity_eV": -0.18, "mean_seconds_for_one_hole_on_16_vCPUs,_with_the_last_two_starting_from_r²SCAN's_orbitals": {"the start in PBEsol": 240, "r²SCAN": 414, "LAK": 490, "HSE06": 2137}, "run_times": ["r²SCAN ground state, with core levels and field gradients, in VASP, 2 runs (168 to 169 atoms): 462 to 779 s each on 16 vCPUs (Intel Xeon).", "single points with a core hole in r²SCAN, then LAK, then HSE06, in VASP, 2 runs (169 atoms): 3,025 to 3,540 s each on 16 vCPUs (Intel Xeon).", "LAK ground state, with core levels and field gradients, in VASP (169 atoms): 524 s on 16 vCPUs (Intel Xeon).", "HSE06 ground state, with core levels and field gradients, in VASP (169 atoms): 2,407 s on 16 vCPUs (AMD EPYC)."]}